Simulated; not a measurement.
{"formula": "Sr2CaSb2", "space_group": "P-3m1", "property": "dielectric response", "method": {"name": "r²SCAN perturbation theory for the field, and r²SCAN+rVV10 finite displacements for the vibrations, at 0 K", "program": "dft", "known_error": "In our tests against measurements, in r²SCAN, electronic permittivities of main-group and closed-shell compounds were typically 4% too high (65 crystals), and static ones under 20 were 4% off (85, mostly measured at room temperature)."}, "notes": ["In our tests on crystals that have gaps under 1.5 eV and no Pb or Bi, the electronic permittivity was up to 40% off.", "The indices and the reflectance, at normal incidence, hold well below the gap and above the vibrations, and the polarisability is by Clausius and Mossotti's relation. A single permittivity is a mean over directions, and the single index and the reflectance follow from the mean electronic permittivity. The principal indices are listed lowest first, and the birefringence is their spread.", "Tensors have x along a and y in the plane of a and b, and a Born tensor is that of the atom at its site's listed position, with a row for each direction of the field.", "The listed frequencies are harmonic, at Γ and transverse, with each degenerate set given once. Stability away from Γ wasn't calculated.", "The values leave out spin–orbit coupling.", "The remaining notes are on the crystal's structure and ground state.", "Without spin–orbit coupling, a narrow gap in r²SCAN+rVV10 of a compound of Sb, Te, Hg or Tl can be too wide as well as too narrow."], "caution": "Some of these results are doubtful; see the notes after them.", "structure": {"cell": {"a": 5.47, "c": 7.009}, "sites": [["Sr", "2d", "1/3", "2/3", 0.3087], ["Ca", "1a", 0, 0, 0], ["Sb", "2d", "1/3", "2/3", 0.794]], "relaxed_in": "r²SCAN+rVV10", "starting_structure": "a guess, made by putting other elements into another crystal's structure, and relaxing or resizing it with learned potentials"}, "values": {"static_permittivity": 15.7, "electronic_permittivity": 8.32, "ionic_permittivity": 7.36, "refractive_index": 2.88, "principal_refractive_indices": [2.846, 2.903, 2.903], "birefringence": 0.057, "reflectance_below_the_gap": 0.235, "electronic_polarisability_Å3_per_formula_unit": 30.8, "static_permittivity_tensor": [[16.0, 0, 0], [0, 16.0, 0], [0, 0, 15.1]], "electronic_permittivity_tensor": [[8.43, 0, 0], [0, 8.43, 0], [0, 0, 8.1]], "born_charges_e": [{"site": "Sr", "mean": 1.96, "tensor": [[1.74, 0, 0], [0, 1.74, 0], [0, 0, 2.38]]}, {"site": "Ca", "mean": 2.26, "tensor": [[2.92, 0, 0], [0, 2.92, 0], [0, 0, 0.96]]}, {"site": "Sb", "mean": -3.09, "tensor": [[-3.2, 0, 0], [0, -3.2, 0], [0, 0, -2.86]]}], "infrared_active_frequencies_cm-1": [105, 124, 144, 146], "permittivity_that_each_adds": [2.28, 4.24, 0.79, 0.05], "other_optical_frequencies_cm-1": [72, 85, 116, 147], "highest_polar_longitudinal_frequency_cm-1": 177}, "ground_state": {"method": "r²SCAN+rVV10", "program": "dft", "energy_above_hull_meV_per_atom": 70, "magnetic_order": "none"}, "notes_on_the_results": {"notes": ["The least direct gap is only 1.10 eV in r²SCAN+rVV10, whose gaps are usually too narrow, so the electronic permittivity and the figures that grow with it may be too large. In our tests r²SCAN's ε∞ was 7% above measurement in GaAs, but 29% in Cu₂O, whose band edge has d states.", "Of the 7.36 that the ions add to the mean permittivity, 4.24 comes from the vibration at 124 cm⁻¹ (kinetic energy 83% Ca and 17% Sb), 2.28 from that at 105 cm⁻¹ (55% Sr and 44% Sb) and 0.79 from that at 144 cm⁻¹ (62% Sr and 30% Sb). The polar vibrations' mean frequency, weighted by what each adds and taken over inverse squares, is 118 cm⁻¹.", "The lowest optical vibration's kinetic energy is 60% Sb and 40% Sr, and the highest one's 60% Sr and 40% Sb.", "The structure's symmetry forbids piezoelectricity."]}, "run_times": {"this_property": ["r²SCAN+rVV10 finite-difference Γ-point phonons with their ground state (5 atoms, 144 k-points): 35 s on 16 vCPUs (Intel Xeon).", "r²SCAN DFPT permittivity and Born charges with their ground state (5 atoms, 144 k-points, 486-point k-mesh for the density and further k-points of its own for the field's response): 14 s on 16 vCPUs (AMD EPYC).", "Together these used 13 vCPU-minutes."]}}